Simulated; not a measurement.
{"material": "KSbO₃/K₀.₅Na₀.₅TaO₃ on KSbO₃(001)", "family": "junctions of perovskite oxides", "design": {"substrate": "KSbO3", "face": "001", "first": "KSbO3", "second": "K0.5Na0.5TaO3"}, "method": "PAW at 520 eV. Each layer is relaxed in r²SCAN as a strained bulk crystal. Its band edges are those of a dielectric-dependent hybrid, which is PBE0 with its share of exact exchange set once to the inverse of the layer's electronic permittivity in r²SCAN. r²SCAN adds the shifts from a finer k-mesh and from spin–orbit coupling. The potentials at the atoms of an r²SCAN superlattice line up the two layers, whose middles are held while the interfaces relax, and the barriers are the mean of its two interfaces'.", "check_against_measurements": {"summary": "The barrier for holes was compared with five measured junctions (Schafranek et al., 2011; Treske et al., 2015; Baniecki et al., 2017; Kim et al., 2019; Hoffmann et al., 2026), which are too few for a verdict. Two of the five are photoemission values that their authors think 0.3 and 0.4 eV too small, and two more junctions were left out since laboratories disagree. Its mean error was 0.58 eV in a value, more than the measured values' mean size of 0.34 eV, and 0.43 eV in a change between two junctions, which beats predicting no change (0.73 eV) only through one of the five. Two barriers calculated as 1.1 eV were measured as 0.16 and 0.30 eV, and one calculated as −0.54 eV as 0.15 eV. HSE06, which hadn't been chosen beforehand, did better on the same five, with 0.37 eV in a value and 0.16 eV in a change. The barrier for electrons did worse than predicting no change, with a mean error of 1.2 eV on six junctions, whose values were derived from valence offsets and gaps, or from tunnelling fits that their authors call underestimates (Kim et al., 2017 and 2019; Cho et al., 2021). Alloys and the gaps are unchecked.", "properties": {"barrier for holes": {"bar": "missed, with too few cases, an error in a change of 0.43 eV, against a bar of 0.35 and 0.73 for predicting no change, and an error in a value of 0.58 eV, against a bar of 0.17", "least_change_taken_as_resolved": "0.75 eV"}}, "failed": {"barrier for electrons": "an error in a change of 0.83 eV, against a bar of 0.13 and 0.27 for predicting no change"}}, "no_result": "A layer has next to no gap in r²SCAN, so it has no permittivity to set the hybrid by.", "run_times": ["r²SCAN relaxation of a strained layer in the DFT code, 4 runs (20 atoms): 31 to 55 s each on 16 vCPUs (AMD EPYC, Intel Xeon).", "r²SCAN bands and permittivity of a strained layer in the DFT code, with no result: 6 s on 16 vCPUs (AMD EPYC).", "r²SCAN bands and permittivity of a strained layer in the DFT code (20 atoms): 89 s on 16 vCPUs (AMD EPYC).", "r²SCAN relaxation of the superlattice (120 atoms): 419 s on 16 vCPUs (Intel Xeon)."]}